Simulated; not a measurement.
{"film": "amorphous In–Zn oxide (In:Zn = 5:1)", "defect": "one added H", "method": "Plane-wave PAW DFT in VASP 6.6.1, with the potentials In_d, Ga_d_GW, Zn, O and H, at 450 eV, in a periodic amorphous cell of about 72 metal atoms, made self-consistent at the one k-point (¼, ¼, ¼). Each run begins with a rough one in PBEsol, which in a charged cell gives a BRMIX warning, as it starts from neutral atoms. Every run is a single point at a structure that r²SCAN relaxed in our DFT code, in a cell that a learned potential had quenched. A defect's structure is a minimum from a search about one site. It needn't be the lowest there, nor its charge the stable one. The cell has one defect for about 100 O, and a uniform background cancels any charge. Its O are matched to the perfect film's by the least movement, which also names any vacant site, and a distance from the defect is from the nearest of that site and its H. The O K edge is the absorption of X-rays by one O's 1s electron, in the dipole approximation, as the mean of three polarisations. The cell is made self-consistent, without spin, with a whole 1s electron or half of one taken from that O and from the cell, in the meta-GGA r²SCAN or LAK. With that density held, the empty levels are found at four special k-points. A line's energy is its level, plus the cost in total energy of the whole hole in the same functional, plus one constant for each method, which puts crystalline ZnO's highest peak at 537.6 eV, the median of seven published spectra, which span 1.1 eV. Lines are Gaussians, 1 eV wide at half height, and there are no vibrations or excitations of a second electron. Everything is for 528 to 548 eV. The edge is where the cross-section first reaches 0.25 Mb, the mean energy is weighted by it, and a peak is a maximum that stands out by 3% of the highest. An initial-state shift is the depth of r²SCAN's 1s level with no hole, less the mean in the perfect cell. For that, the levels of the half of the atoms that lie furthest from the defect are aligned with the perfect cell's. The O is the hydroxyl's, or at a vacancy the one within 4 Å whose level the vacancy changes most, up or down. It's compared with the O at the same site of the perfect film. A film's spectrum would be the mean over all its O. The initial-state shifts aren't corrected for the charged defect's periodic images or background. In, Ga and Zn count as bonded to O within 2.65, 2.35 and 2.5 Å, and to H within 2.45, 2.2 and 2.25, and H to O within 1.3.", "film's_making": "The film is modelled by 7 cubic, periodic and stoichiometric cells of 174 atoms, with no surface and no hydrogen of their own. A learned potential cooled each from a melt, at 30 K/ps from 1,900 to 700 K, at no pressure. Most compositions were cooled more slowly, but those like this one then tend to crystallise. 1 more of this film's cells was dropped for beginning to crystallise. r²SCAN relaxed the cells to zero pressure, though a cube keeps a shear stress of about 1 GPa, and aged them: it put a vacancy (neutral, and +2) or a proton at each O, or a hydride beside each metal atom, relaxed, undid that and relaxed again, and kept any form that was over 0.04 eV lower with no O–O or metal–metal bond. A wider search can still find lower ones. A sputtered or ALD film isn't made so, and its structure may differ.", "known_errors": "At three sites in r²SCAN with a whole hole, a 3×3×3 mesh in place of the four k-points changed the cross-section by 1% on average, and moved the edge and peaks by at most 0.1 eV, though a faint peak can come or go. No larger cell was tried, and no second code has repeated a spectrum.", "lab_check": "Six measured peaks of crystalline β-Ga₂O₃, In₂O₃ and Mg(OH)₂ were compared with our nearest ones. On the scale that we had fixed beforehand, from the highest peaks of ZnO and MgO, r²SCAN's with a whole hole were 1.0 eV off on average, or 30% of the peaks' spacing, which misses our bar of 15%. That matched different peaks of MgO, so after seeing the spectra we set the scale here on ZnO alone. On it the miss is 0.5 eV (15%) with a whole hole in either functional, which is no fresh test. Half a hole does as well on the oxides, but gives no separate first peak in the hydroxide. The heights weren't checked, and we found no measured spectrum of a film like these or of a defect.", "series": "O K edges: added H atoms in amorphous In–Zn oxide (In:Zn = 5:1)", "cell": {"name": "cell 2, site 84", "atoms_with_no_defect": "In60 Zn12 O102", "side_Å": 13.31, "film's_density_g/cm³": 6.63}, "charge": "+1", "hydrogen_is": "a hydroxyl", "atoms_within_4_Å_of_the_defect_or_described_below,_by_their_numbers_in_this_cell,_xyz_in_Å": "H 174: 0.00 0.00 0.00; O 113: 0.52 0.31 -0.80; O 87: -0.72 -0.69 1.35; In 34: 2.40 -0.62 -0.38; In 46: 0.05 2.48 -0.93; In 14: -1.85 -1.98 0.15; O 92: -1.94 2.00 0.04; O 127: 2.31 0.40 1.56; In 16: -0.40 -0.42 -2.82; O 149: 1.50 -2.34 0.80; O 150: -1.10 -2.12 -1.80; In 36: -2.25 0.65 1.86; In 25: 0.94 -1.35 2.55; O 162: -1.29 1.41 -2.52; In 39: 1.00 1.93 2.45; O 84: -3.34 -0.43 0.19; O 155: 1.06 3.19 0.79; O 91: -1.03 2.31 2.65; In 58: -3.26 1.04 -1.40; O 130: 1.47 -0.79 -3.43; O 125: 3.71 0.69 -1.20", "O": "atom 113", "is": "a hydroxyl's O", "neighbours_(and_how_many_O_each_metal_has)": "In at 2.14 Å (5 O), In at 2.22 Å (6 O), In at 2.33 Å (5 O); H at 1.001 Å", "from_the_defect_Å": 1.0, "in_the_perfect_film": "In at 2.07 Å (5 O), In at 2.07 Å (5 O), In at 2.14 Å (5 O)", "moved_from_there_Å": 0.25, "initial-state_shift_in_r²SCAN_eV": 1.14, "of_which_the_change_from_the_perfect_film_eV": 1.17, "absorption_in_the_perfect_film": {"cross-section_in_Mb_at_every_0.5_eV_from_528_eV": {"r²SCAN, whole hole": "0.00 0.00 0.00 0.00 0.01 0.04 0.12 0.27 0.50 0.80 1.03 1.01 0.84 0.70 0.64 0.58 0.50 0.55 0.66 0.79 0.80 0.70 0.60 0.53 0.48 0.45 0.40 0.36 0.33 0.35 0.42 0.43 0.39 0.36 0.35 0.34 0.33 0.31 0.31 0.30 0.29", "r²SCAN, half a hole": "0.00 0.00 0.00 0.01 0.03 0.09 0.18 0.30 0.48 0.74 0.96 1.06 0.98 0.88 0.81 0.69 0.62 0.62 0.73 0.92 0.98 0.89 0.77 0.71 0.66 0.57 0.48 0.43 0.42 0.48 0.51 0.48 0.43 0.42 0.42 0.39 0.37 0.35 0.33 0.32 0.32", "LAK, whole hole": "0.00 0.00 0.00 0.00 0.01 0.04 0.13 0.29 0.51 0.81 1.02 0.99 0.83 0.69 0.62 0.55 0.49 0.55 0.66 0.77 0.76 0.65 0.57 0.51 0.46 0.43 0.38 0.35 0.33 0.35 0.41 0.42 0.38 0.35 0.35 0.34 0.32 0.31 0.30 0.29 0.29"}, "peaks_in_eV_(and_Mb)": {"r²SCAN, whole hole": "533.2 (1.05), 537.8 (0.82), 543.3 (0.44)", "r²SCAN, half a hole": "533.5 (1.06), 537.9 (0.98), 542.9 (0.51)", "LAK, whole hole": "533.1 (1.03), 537.7 (0.79), 543.3 (0.43)"}, "edge_eV": {"r²SCAN, whole hole": 531.44, "r²SCAN, half a hole": 531.31, "LAK, whole hole": 531.4}, "mean_energy_eV": {"r²SCAN, whole hole": 538.2, "r²SCAN, half a hole": 538.32, "LAK, whole hole": 538.17}}, "absorption_with_the_defect": {"cross-section_in_Mb_at_every_0.5_eV_from_528_eV": {"r²SCAN, whole hole": "0.00 0.00 0.00 0.00 0.00 0.00 0.00 0.00 0.01 0.04 0.12 0.27 0.49 0.78 0.91 0.82 0.70 0.67 0.74 0.79 0.91 1.23 1.44 1.43 1.25 0.99 0.79 0.61 0.48 0.38 0.33 0.30 0.30 0.32 0.33 0.33 0.32 0.29 0.26 0.26 0.28", "r²SCAN, half a hole": "0.00 0.00 0.00 0.00 0.00 0.00 0.00 0.01 0.04 0.09 0.16 0.27 0.46 0.70 0.83 0.76 0.66 0.65 0.63 0.56 0.61 0.78 1.05 1.35 1.48 1.51 1.48 1.26 0.95 0.70 0.51 0.43 0.43 0.43 0.43 0.42 0.39 0.34 0.32 0.32 0.34", "LAK, whole hole": "0.00 0.00 0.00 0.00 0.00 0.00 0.00 0.00 0.01 0.03 0.10 0.23 0.43 0.71 0.91 0.87 0.76 0.71 0.73 0.79 0.92 1.21 1.41 1.36 1.20 0.96 0.78 0.61 0.48 0.39 0.34 0.30 0.29 0.31 0.32 0.33 0.32 0.30 0.27 0.26 0.28"}, "peaks_in_eV_(and_Mb)": {"r²SCAN, whole hole": "534.9 (0.91), 539.2 (1.46)", "r²SCAN, half a hole": "535.0 (0.83), 540.6 (1.51)", "LAK, whole hole": "535.1 (0.92), 539.1 (1.41)"}, "edge_eV": {"r²SCAN, whole hole": 533.45, "r²SCAN, half a hole": 533.42, "LAK, whole hole": 533.56}, "mean_energy_eV": {"r²SCAN, whole hole": 539.34, "r²SCAN, half a hole": 539.96, "LAK, whole hole": 539.36}}, "change_from_the_perfect_film_eV": {"edge": {"r²SCAN, whole hole": 2.01, "r²SCAN, half a hole": 2.11, "LAK, whole hole": 2.16}, "mean energy": {"r²SCAN, whole hole": 1.13, "r²SCAN, half a hole": 1.64, "LAK, whole hole": 1.19}}, "run_times": ["r²SCAN ground state, with core levels and field gradients, in VASP, 2 runs (174 to 175 atoms): 466 to 627 s each on 16 vCPUs (AMD EPYC, Intel Xeon).", "r²SCAN single point with a core hole, and its absorption at that density, in VASP, 2 runs (174 to 175 atoms): 2,422 to 2,738 s each on 16 vCPUs (AMD EPYC, Intel Xeon).", "r²SCAN single point with half a core hole, and its absorption at that density, in VASP, 2 runs (174 to 175 atoms): 2,149 to 2,171 s each on 16 vCPUs (Intel Xeon).", "LAK single point with a core hole, and its absorption at that density, in VASP, 2 runs (174 to 175 atoms): 3,251 to 3,308 s each on 16 vCPUs (AMD EPYC).", "LAK ground state, with core levels and field gradients, in VASP, 2 runs (174 to 175 atoms): 980 to 989 s each on 16 vCPUs (AMD EPYC, Intel Xeon)."]}